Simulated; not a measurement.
{"formula": "Nb2Co2AlSb", "space_group": "I-42d", "property": "refractive index and optical absorption", "method": {"name": "r²SCAN by independent particles, moved to HSE06's gap, without excitons, local fields, phonons or spin–orbit coupling", "program": "dft", "known_error": "In our tests on 54 crystals with direct gaps over 1.2 eV, it missed the refractive index measured below the gap by 3% on average, while Abbe numbers were about a quarter too high, and absorption near the edge was often only half the measured."}, "notes": ["If p, d or f levels of Sb form a band edge, spin–orbit coupling mixes them, which can brighten a weak or forbidden transition, though not one that parity forbids, and can shrink the spread between polarisations.", "The onsets share the error of HSE06's gap. In our tests on eight compounds of Cr, Fe, Co or Ni without moments, HSE06's gap was always wider than the measured one, by 0.5 to 2.3 eV, about as much as it lay above plain r²SCAN's.", "The remaining notes are on the crystal's structure and ground state.", "r²SCAN puts the magnetic metals Cr, Fe and Co too low in energy beside many of their compounds, so one that has been made can seem unstable, most of all where that element is among its competing phases.", "In an intermetallic compound, boride, carbide or silicide of a transition metal, the gap in r²SCAN can be too wide as well as too narrow."], "caution": "Some of these results are doubtful; see the notes after them.", "values": {"refractive_index_at_long_wavelengths": 4.5, "electronic_permittivity": 20.3, "refractive_index_at_589_nm": 6.26, "refractive_index_at_589_nm_by_polarisation": {"across c": 6.27, "along c": 6.25}, "birefringence_at_long_wavelengths": 0.011, "birefringence_at_589_nm": 0.017, "abbe_number": null, "onset_of_direct_absorption_at_1_per_μm_eV": 1.49, "onset_above_band_gap_eV": 0.28, "onset_of_direct_absorption_at_10_per_μm_eV": 1.92, "direct_absorption_at_589_nm_per_μm": 18, "efficiency_of_an_ideal_solar_cell_0.5_μm_thick_by_direct_absorption_percent": 26.6}, "structure": {"cell": {"a": 5.827, "c": 11.654}, "sites": [["Nb", "8c", 0, 0, 0.2434], ["Co", "8d", 0.2448, 0.25, 0.125], ["Al", "4a", 0, 0, 0], ["Sb", "4b", 0, 0, 0.5]], "relaxed_in": "r²SCAN", "starting_structure": "a calculated one from the Open Quantum Materials Database"}, "ground_state": {"method": "r²SCAN", "program": "dft", "energy_above_hull_meV_per_atom": 40, "magnetic_order": "none"}, "notes_on_the_results": {"notes": ["Every transition is moved up by 0.37 eV, which makes the least direct gap 1.21 eV, as in HSE06. That is also its band gap, to within 0.02 eV.", "The transition across r²SCAN's least direct gap, at Γ, is weak: its Kane energy 2|p|²/m is 0.62 eV, as a mean over polarisations (0.93 across c and 0.00 along c). That is summed over the 2 transitions within about 0.03 eV of the lowest. The first transition at that point whose mean Kane energy is 1 eV or more lies 0.66 eV higher.", "Some polarisation reaches 1 per μm at 1.47 eV, and at 1.62 eV all of them do, a spread of 0.15 eV. By axis, it is first reached at 1.47 eV across c and 1.62 eV along c.", "Up to 8 eV, the mean ε₂, smoothed, has a peak of 53 at 2.8 eV.", "Light of 589 nm lies above the direct gap, so the index there is the real part of a complex one, which we haven't tested and which can change fast with the wavelength. The mean index rises by 1.3312 from 656 to 486 nm, for an Abbe number of 4.0, which doesn't count, since the crystal absorbs at or near those wavelengths.", "Sunlight (AM1.5G) offers 39.6 mA/cm² above the band gap of 1.21 eV, of which a film 500 nm thick on a mirror, with no reflection at its front, absorbs 31.9. With only the radiative loss of a perfect absorber with that gap, a film's efficiency would be 26.6%."]}, "run_times": {"this_property": ["HSE06 single point with band energies (12 atoms, 75 k-points, bands at 6 k-points): 55 s on 16 vCPUs (AMD EPYC).", "r²SCAN single point with independent-particle optics, 2 runs (12 atoms, 200 k-points): 34 s (1 k-point for the optics, 57 empty bands) and 6.9 min (81 empty bands) on 4 vCPUs (AMD EPYC).", "Together these used 45 vCPU-minutes."]}}